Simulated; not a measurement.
{"formula": "VMn2Ru3", "space_group": "P4/mmm", "property": "magnetocrystalline anisotropy and orbital moments", "method": {"name": "r²SCAN with spin–orbit coupling, in the projected form, by second variation, summed by tetrahedra", "program": "dft", "known_error": "On 20 ferromagnetic metals in our tests, given their measured structures and orders, it had the measured easy direction for 16 and the anisotropy constant within a factor of two for 10, but another order can reverse its sign. r²SCAN has no unique form for spins that can tilt. On 60 random magnets with small cells, in the DFT code but with smearing, older PAW data and coarser k-meshes, the spin–orbit part in its multicollinear form, which we trust less, differed from the projected form's by a median of 21%, and had the other sign for 6. In the projected form, second variation came within 10% of self-consistent runs for 56 of the 58 of those that had both."}, "notes": ["The anisotropy is for 0 K, and includes the dipolar energy. We haven't tested the orbital moments against measurements.", "An element's sites are numbered as they come in the structure.", "The remaining notes are on the crystal's structure and ground state.", "r²SCAN can give a metal moments that are too large, or that the real one lacks, and can choose the wrong order.", "r²SCAN's large moments on Mn made several metals' volumes over 5% too large in our tests."], "structure": {"cell": {"a": 3.006, "c": 8.969}, "sites": [["V", "1a", 0, 0, 0], ["Mn", "2g", 0, 0, 0.3359], ["Ru", "1d", 0.5, 0.5, 0.5], ["Ru", "2h", 0.5, 0.5, 0.159]], "relaxed_in": "r²SCAN", "starting_structure": "a calculated one from the Alexandria database"}, "values": {"anisotropy_constant_MJ_per_m3": 1.09, "anisotropy_energy_meV_per_magnetic_atom": 0.27, "easy_axis": "c", "direction_is_clear_of_the_k_point_error": true, "orbital_moments_μB": {"spins along c": {"Mn": 0.024, "Ru1": 0.074, "Ru2": -0.01}, "spins along a": {"Mn": 0.024, "Ru1": 0.043, "Ru2": -0.006}}}, "ground_state": {"method": "r²SCAN", "program": "dft", "energy_above_hull_meV_per_atom": 0, "magnetic_order": "antiferromagnetic"}, "notes_on_the_results": {"notes": ["In the calculated order, spins are parallel out to 5.17 Å, and opposed in 1/5 of the Mn–Mn pairs at 6.01 Å and in none at 6.69 Å. The real crystal's pattern can be another.", "Spin–orbit coupling is added to the collinear state by second variation. In r²SCAN the spin moments within atomic spheres are Mn ±3.56, Ru1 ±0.25, Ru2 ±0.11 μB.", "The easy axis is c. Spins at right angles to it, along a, cost 0.275 meV per magnetic atom more, so K = 1.09 MJ/m³, to within about 0.07 from the k-points and how they are summed.", "In meV per magnetic atom, the energy along a less that along c is made of +0.399 from spin–orbit coupling in second variation with smearing, +0.033 from removing the smearing and −0.157 from the dipolar fields between the atoms (without a sample's shape). Half the change in each element's spin–orbit energy is V +0.033, Mn −0.083, Ru +0.454. That splits what two elements cause together equally between them, and would add up to the first part if second order were exact.", "Orbital moments are means over a site's atoms, projected on orthogonalised (Löwdin) atomic orbitals, in second variation, and positive where parallel to the atom's spin.", "The dipolar part is summed over the spin density of the run without spin–orbit coupling. It leaves out each atom's field on itself, taking an atom to be all the points that lie nearest to it.", "In its projected form, r²SCAN sees the spin density only along the direction that is being tested, so a tilt of the spins away from that direction has no exchange field.", "The finest k-mesh has 7,776 points. The directions' energies are summed on it by tetrahedra, which have no smearing but converge more slowly with the k-mesh. The density, the spin and orbital moments and the elements' shares have a Gaussian smearing of 0.1 eV. The PAW data and the cutoff, of 528 eV, are the defaults of the DFT code."]}, "run_times": {"this_property": ["r²SCAN single point (12 atoms, 288 k-points, spin-polarised): 25 s on 4 vCPUs (Intel Xeon).", "NumPy and SciPy, dipolar sum over the spin density: 8 s on 4 vCPUs (Intel Xeon).", "r²SCAN single point with force-theorem magnetic anisotropy, continued from the converged state, 2 runs (12 atoms, 288 k-points, spin-polarised): 5.4 min (2,304-point k-mesh for the non-self-consistent bands) and 11 min (7,776-point k-mesh for the non-self-consistent bands) on 4 vCPUs (Intel Xeon).", "Together these used 69 vCPU-minutes."]}}